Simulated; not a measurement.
{"formula": "MoS2", "space_group": "R3m", "property": "a dopant's or impurity's charge states, levels and formation energy", "of": {"defect": "Ga on Mo's site"}, "series": ["Guests on Mo's site in MoS2 (R3m)", "Ga on Mo's site in different crystals"], "results": {"r²SCAN+rVV10": {"method": {"name": "r²SCAN+rVV10 supercell at one k-point, searched from several starting structures in PBEsol, corrected for its size, and set against HSE06's band edges, with the energies of the states that are stable or nearly so from a larger supercell of 96 atoms at four k-points", "program": "VASP 6.6.1 for the supercells and the alignment of the band edges, and our DFT code for the host's permittivities, gap in HSE06 and competing phases, with our own scripts for the search, the relaxations and the size correction", "known_error": "As it's run here, 23 levels of single acceptors were 0.20 eV from measured ones on average, or 48% of their mean depth, and mostly too deep. It gave no value for 1 more, which may be the harder ones. The tests of the method as it's run here weren't blind: the calculation, and our rules for which values count, were refined after results on those cases had been seen, though nothing was fitted to them. With earlier builds and no larger supercell, a blind test missed our pass mark on 15 acceptors, whose depths were 0.20 eV from measured ones on average (75% of the mean depth), and mostly too large. Formation energies were checked only for 8 interstitial 3d metals in Si, and were 0.43 eV (16%) from measured ones on average, and mostly too low.", "formation_energies": "They are VASP's, all lowered by 0.04 eV, which is our DFT code's difference from it on single points at a charge of −1, each with its own elements. That is because VASP's PAW files here are lighter."}, "values": {"host_band_gap_in_HSE06_eV": 1.43, "stable_charges": [0, -1, -2, -3], "transition_levels": [{"charges": "0/-1", "above_valence_band_eV": 0.39, "below_conduction_band_eV": 1.04}, {"charges": "-1/-2", "above_valence_band_eV": 0.77, "below_conduction_band_eV": 0.66}, {"charges": "-2/-3", "above_valence_band_eV": 1.14, "below_conduction_band_eV": 0.29}], "formation_energy_with_fermi_level_at_valence_band_top_eV": {"+2": 4.58, "+1": 4.04, "0": 3.81, "-1": 4.19, "-2": 4.96, "-3": 6.1}, "formation_energy_with_fermi_level_in_mid_gap_eV": 3.48, "growth_for_these_energies": {"favours_the_defect": "most", "chemical_potentials_from_elements_at_0_K_eV": {"Ga": -2.04, "Mo": -2.97}, "in_equilibrium_with": ["elemental S", "solid Ga₂S₃ from the Materials Project"]}, "unpaired_electrons": {"0": 3, "-1": 2, "-2": 1, "-3": 0}, "capture_of_a_carrier": {"check_of_the_relaxation_energy": {"method": "r²SCAN+rVV10 in VASP, on its own structures, corrected for each cell's size", "in_the_first_supercell_at_one_k_point_eV": 0.06, "in_96_atoms_with_four_k_points_eV": 0.05}, "charge_before": 0, "captures": "electron", "zero_phonon_line_eV": 1.04, "relaxation_energy_eV": 0.06, "mean_phonon_energy_meV": null, "huang_rhys_factor": null, "classical_barrier_to_nonradiative_capture_eV": null, "emission_peak_if_radiative_eV": 0.98, "emission_width_at_300_K_eV": 0.13}}, "bader_charges": {"method": "Bader's partition of r²SCAN+rVV10's density in our DFT code, on VASP's structures and spins, in units of e. They are usually much smaller than formal charges.", "by_the_cell's_charge": {"0": {"guest": 1.3, "atom_that_it_replaces": 1.33, "nearest_neighbours": [{"element": "S", "count": 6, "mean_charge": -0.71, "in_the_perfect_crystal": -0.66}]}, "−1": {"guest": 1.3, "atom_that_it_replaces": 1.33, "nearest_neighbours": [{"element": "S", "count": 6, "mean_charge": -0.74, "in_the_perfect_crystal": -0.66}]}, "−2": {"guest": 1.31, "atom_that_it_replaces": 1.33, "nearest_neighbours": [{"element": "S", "count": 6, "mean_charge": -0.76, "in_the_perfect_crystal": -0.66}]}, "−3": {"guest": 1.32, "atom_that_it_replaces": 1.33, "nearest_neighbours": [{"element": "S", "count": 6, "mean_charge": -0.79, "in_the_perfect_crystal": -0.66}]}}}, "second_code": {"method": "Our DFT code repeated the stable states in r²SCAN+rVV10 as single points on VASP's structures and spins, with its own PAW files and its own energies of the elements. It then searched each for a lower electronic state, with the spin free and the atoms held. The structures, the band edges, any change in a larger supercell and any hydrogen-like estimate are taken from the first calculation, so those aren't checked.", "levels_above_valence_band": {"(0/−1)": {"VASP_eV": 0.39, "dft_eV": 0.38, "difference_as_percent_of_the_gap": -0.7}, "(−1/−2)": {"VASP_eV": 0.77, "dft_eV": 0.75, "difference_as_percent_of_the_gap": -1.5}, "(−2/−3)": {"VASP_eV": 1.14, "dft_eV": 1.11, "difference_as_percent_of_the_gap": -2.0}}, "formation_energy_from_the_elements_in_mid_gap": {"VASP_eV": 4.45, "dft_eV": 4.41, "difference_as_percent": -0.9}, "search_by_charge": {"0": "It found no state more than 0.05 eV lower.", "−1": "It found no state more than 0.05 eV lower.", "−2": "It found no state more than 0.05 eV lower.", "−3": "It found no state more than 0.05 eV lower."}}, "g0w0": {"method": "Our DFT code ran G₀W₀ from r²SCAN, without spin–orbit coupling, on the host's own cell, with a k-mesh of 9×9×4, and on the defect's closed shells, with the supercell's 48 sites and one k-point. A closed shell's quasiparticle gives the level with the atoms held, and our own code corrects that for the cell's size, taking its charge as a point. It also adds the change that treating the layers as dielectric slabs makes to r²SCAN+rVV10's level in that cell. VASP's energy of the relaxation that follows is added where an electron leaves, and subtracted where one arrives. A level that takes several electrons at once is the mean of its steps. These levels weren't converged in the cell's size or checked against measurements, and a d or f level can depend strongly on the functional from which G₀W₀ starts.", "host's_gap_eV": 1.37, "levels": {"(−2/−3)": {"r²SCAN+rVV10's_level_as_percent_of_HSE06's_gap": 80, "G₀W₀'s_level_above_its_valence_band_eV": 1.17, "as_percent_of_its_gap": 85, "steps": [{"from_charge": -3, "to_charge": -2, "G₀W₀'s_level_with_the_atoms_held_eV": 1.12, "r²SCAN+rVV10's_relaxation_energy_eV": 0.03, "change_in_a_larger_supercell_eV": 0.01}]}}}}, "HSE06": {"method": {"name": "HSE06 supercell at one k-point, with the atoms relaxed from where r²SCAN+rVV10 left them after a search in PBEsol, and corrected for its size, with r²SCAN+rVV10's changes of energy in a larger supercell of 96 atoms at four k-points", "program": "Our DFT code, after the semilocal runs in VASP 6.6.1, with our own scripts for the search, the relaxations and the size correction", "known_error": "As it's run here, 22 levels of single acceptors were 0.12 eV from measured ones on average, or 29% of their mean depth. It gave no value for 2 more, which may be the harder ones. The tests of the method as it's run here weren't blind: the calculation, and our rules for which values count, were refined after results on those cases had been seen, though nothing was fitted to them."}, "values": {"host_band_gap_eV": 1.3, "stable_charges": [0, -1, -2, -3], "transition_levels": [{"charges": "0/-1", "above_valence_band_eV": 0.24, "below_conduction_band_eV": 1.06}, {"charges": "-1/-2", "above_valence_band_eV": 0.6, "below_conduction_band_eV": 0.7}, {"charges": "-2/-3", "above_valence_band_eV": 1.0, "below_conduction_band_eV": 0.3}], "capture_of_a_carrier": {"check_of_the_relaxation_energy": {"method": "r²SCAN+rVV10 in VASP, on its own structures, corrected for each cell's size", "in_the_first_supercell_at_one_k_point_eV": 0.06, "in_96_atoms_with_four_k_points_eV": 0.05}, "charge_before": 0, "captures": "electron", "zero_phonon_line_eV": 1.06, "relaxation_energy_eV": 0.07, "mean_phonon_energy_meV": null, "huang_rhys_factor": null, "classical_barrier_to_nonradiative_capture_eV": null, "emission_peak_if_radiative_eV": 0.99, "emission_width_at_300_K_eV": 0.14}}}, "DD-RSH-CAM": {"method": {"name": "DD-RSH-CAM supercell at one k-point, with the atoms relaxed from where r²SCAN+rVV10 left them after a search in PBEsol, and corrected for its size, with r²SCAN+rVV10's changes of energy in a larger supercell of 96 atoms at four k-points", "program": "Our DFT code, after the semilocal runs in VASP 6.6.1, with our own scripts for the search, the relaxations and the size correction", "known_error": "As it's run here, 20 levels of single acceptors were 0.53 eV from measured ones on average, or 122% of their mean depth, and mostly too deep. We count that as a miss. It gave no value for 4 more, which may be the harder ones. The tests of the method as it's run here weren't blind: the calculation, and our rules for which values count, were refined after results on those cases had been seen, though nothing was fitted to them."}, "values": {"host_band_gap_eV": 1.32, "stable_charges": [0, -1, -2, -3], "transition_levels": [{"charges": "0/-1", "above_valence_band_eV": 0.26, "below_conduction_band_eV": 1.06}, {"charges": "-1/-2", "above_valence_band_eV": 0.62, "below_conduction_band_eV": 0.7}, {"charges": "-2/-3", "above_valence_band_eV": 1.02, "below_conduction_band_eV": 0.3}], "capture_of_a_carrier": {"check_of_the_relaxation_energy": {"method": "r²SCAN+rVV10 in VASP, on its own structures, corrected for each cell's size", "in_the_first_supercell_at_one_k_point_eV": 0.06, "in_96_atoms_with_four_k_points_eV": 0.05}, "charge_before": 0, "captures": "electron", "zero_phonon_line_eV": 1.06, "relaxation_energy_eV": 0.06, "mean_phonon_energy_meV": null, "huang_rhys_factor": null, "classical_barrier_to_nonradiative_capture_eV": null, "emission_peak_if_radiative_eV": 0.99, "emission_width_at_300_K_eV": 0.14}}}}, "agreement": "The functionals r²SCAN+rVV10, HSE06 and DD-RSH-CAM agree that this defect can turn negative (an acceptor level), and that it is stable at a charge of 0, −1, −2 and −3. A level counts here however deep it is, and needn't dope the crystal. Of the levels that can be compared, (0/−1) differs most: r²SCAN+rVV10, HSE06 and DD-RSH-CAM put it 27%, 18% and 20% of the way up their gaps, and differ by 9% of the gap. These results aren't independent: the hybrids start from r²SCAN+rVV10's structures and spins, or from each other's, and try no other charge, and r²SCAN+rVV10 takes HSE06's band edges.", "formation_energy_from_the_elements_in_mid_gap": {"about": "The guest comes from its element at 0 K, and any atom that it replaces returns to its own, so no compound limits their chemical potentials. The Fermi level is in the middle of HSE06's gap, and each method has its own lowest charge there. The elements have r²SCAN's structures and magnetic orders in each method, but for weak moments and moves worth under 0.05 eV, and any change that r²SCAN found in a larger supercell is added in each. Unless it's noted otherwise, the r²SCAN and rev-vdW-DF2 values are VASP's, shifted by our DFT code's difference from it on single points in r²SCAN. The HSE06 value comes from the same code and supercells as its levels, with no dispersion forces. The rev-vdW-DF2 value comes from single points in VASP on r²SCAN's structures and spins, at each charge within 0.5 eV of the lowest in r²SCAN. HSE06's and rev-vdW-DF2's formation energies haven't been checked against measurements. The charge in mid-gap is −1 in r²SCAN+rVV10, −2 in HSE06, −2 in rev-vdW-DF2. HSE06's value rests on elemental Mo, and a hybrid is poorly suited to a metal with partly filled d bands.", "r²SCAN+rVV10": {"program": "VASP, shifted towards our DFT code", "charge": -1, "energy_eV": 4.41}, "HSE06": {"program": "our DFT code", "charge": -2, "energy_eV": 4.44, "by_charge_with_fermi_level_at_valence_band_top_eV": {"0": 4.89, "−1": 5.14, "−2": 5.74, "−3": 6.74}}, "rev-vdW-DF2": {"program": "VASP, shifted towards our DFT code", "charge": -2, "energy_eV": 4.42}, "agreement": {"on_the_sign": "they agree", "spread_eV": 0.03, "spread_as_percent_of_the_mean_size": 1}}, "explaining_quantities": {"about": "These are for the first supercell, and the charges that came out stable, except those whose energy is only an estimate. Each functional relaxes from the last one's structure, and stops once it's predicted to gain under 8 meV more (16 in r²SCAN, after its first step), so distances may be a few hundredths of an Å off its own minimum, or still the last one's. One k-point can split bonds that should be equal, by as much as 6% for a soft centre in a narrow gap, and so a splitting of that size doesn't show a real distortion. A guest's move off its site may be false too. Orbitals are Kohn–Sham ones at the supercell's one k-point, which misses the band edges, and count from that functional's own valence-band top with no correction for the cell's charge, so they aren't transition levels. The nearest atoms needn't all be bonded.", "host_band_edges_on_r²SCAN+rVV10's_structure_with_the_mean_potentials_aligned": {"r²SCAN+rVV10": {"valence_band_top_eV": 0.0, "conduction_band_bottom_eV": 1.03}, "HSE06": {"valence_band_top_eV": -0.29, "conduction_band_bottom_eV": 1.14}}, "host_static_permittivity_in_r²SCAN_principal_values": [5.9, 14.9, 14.9], "r²SCAN+rVV10": {"moments_and_shares": "within VASP's atomic spheres", "nearest_atoms_of_the_replaced_atom_Å": {"S": [2.4, 2.4, 2.4, 2.4, 2.4, 2.4]}, "by_charge": {"0": {"nearest_atoms_Å": {"S": [2.44, 2.45, 2.45, 2.45, 2.45, 2.46]}, "guest_off_its_site_Å": 0.02, "largest_move_of_a_host_atom_Å": 0.08, "the_cell's_moment_μB": 3, "moment_on_the_guest_μB": 0.04, "highest_filled_orbital": {"eV": -0.45, "percent_on_the_guest": 3}, "lowest_empty_orbital": {"eV": 0.04, "percent_on_the_guest": 2}}, "-1": {"nearest_atoms_Å": {"S": [2.42, 2.42, 2.43, 2.43, 2.46, 2.48]}, "guest_off_its_site_Å": 0.02, "largest_move_of_a_host_atom_Å": 0.11, "the_cell's_moment_μB": 2, "moment_on_the_guest_μB": 0.03, "highest_filled_orbital": {"eV": -0.23, "percent_on_the_guest": 2}, "lowest_empty_orbital": {"eV": 0.12, "percent_on_the_guest": 1}}, "-2": {"nearest_atoms_Å": {"S": [2.42, 2.42, 2.42, 2.42, 2.46, 2.48]}, "guest_off_its_site_Å": 0.01, "largest_move_of_a_host_atom_Å": 0.1, "the_cell's_moment_μB": 1, "moment_on_the_guest_μB": 0.02, "highest_filled_orbital": {"eV": -0.08, "percent_on_the_guest": 1}, "lowest_empty_orbital": {"eV": 0.19, "percent_on_the_guest": 3}}, "-3": {"nearest_atoms_Å": {"S": [2.42, 2.42, 2.43, 2.43, 2.43, 2.43]}, "guest_off_its_site_Å": 0.02, "largest_move_of_a_host_atom_Å": 0.09, "the_cell's_moment_μB": 0, "highest_filled_orbital": {"eV": 0.01, "percent_on_the_guest": 3}, "lowest_empty_orbital": {"eV": 1.16, "percent_on_the_guest": 0}}}}, "HSE06": {"moments_and_shares": "Hirshfeld's and Voronoi's, in our DFT code", "nearest_atoms_of_the_replaced_atom_Å": {"S": [2.39, 2.39, 2.39, 2.39, 2.39, 2.39]}, "by_charge": {"0": {"nearest_atoms_Å": {"S": [2.43, 2.44, 2.44, 2.44, 2.44, 2.46]}, "guest_off_its_site_Å": 0.01, "largest_move_of_a_host_atom_Å": 0.09, "the_cell's_moment_μB": 3, "moment_on_the_guest_μB": 0.09, "highest_filled_orbital": {"eV": -0.58, "percent_on_the_guest": 3}, "lowest_empty_orbital": {"eV": 0.46, "percent_on_the_guest": 3}}, "-1": {"nearest_atoms_Å": {"S": [2.42, 2.42, 2.42, 2.42, 2.46, 2.48]}, "guest_off_its_site_Å": 0.01, "largest_move_of_a_host_atom_Å": 0.12, "the_cell's_moment_μB": 2, "moment_on_the_guest_μB": 0.06, "highest_filled_orbital": {"eV": -0.35, "percent_on_the_guest": 3}, "lowest_empty_orbital": {"eV": 0.5, "percent_on_the_guest": 2}}, "-2": {"nearest_atoms_Å": {"S": [2.39, 2.4, 2.43, 2.43, 2.47, 2.48]}, "guest_off_its_site_Å": 0.02, "largest_move_of_a_host_atom_Å": 0.13, "the_cell's_moment_μB": 1, "moment_on_the_guest_μB": 0.03, "highest_filled_orbital": {"eV": -0.25, "percent_on_the_guest": 3}, "lowest_empty_orbital": {"eV": 0.67, "percent_on_the_guest": 3}}, "-3": {"nearest_atoms_Å": {"S": [2.41, 2.41, 2.42, 2.42, 2.42, 2.42]}, "guest_off_its_site_Å": 0.01, "largest_move_of_a_host_atom_Å": 0.09, "the_cell's_moment_μB": 0, "highest_filled_orbital": {"eV": -0.1, "percent_on_the_guest": 3}, "lowest_empty_orbital": {"eV": 1.61, "percent_on_the_guest": 0}}}}, "DD-RSH-CAM": {"moments_and_shares": "Hirshfeld's and Voronoi's, in our DFT code", "nearest_atoms_of_the_replaced_atom_Å": {"S": [2.39, 2.39, 2.39, 2.39, 2.39, 2.39]}, "by_charge": {"0": {"nearest_atoms_Å": {"S": [2.44, 2.44, 2.44, 2.45, 2.45, 2.46]}, "guest_off_its_site_Å": 0.01, "largest_move_of_a_host_atom_Å": 0.09, "the_cell's_moment_μB": 3, "moment_on_the_guest_μB": 0.09, "highest_filled_orbital": {"eV": -0.57, "percent_on_the_guest": 3}, "lowest_empty_orbital": {"eV": 0.48, "percent_on_the_guest": 3}}, "-1": {"nearest_atoms_Å": {"S": [2.42, 2.42, 2.42, 2.42, 2.47, 2.49]}, "guest_off_its_site_Å": 0.01, "largest_move_of_a_host_atom_Å": 0.12, "the_cell's_moment_μB": 2, "moment_on_the_guest_μB": 0.06, "highest_filled_orbital": {"eV": -0.33, "percent_on_the_guest": 3}, "lowest_empty_orbital": {"eV": 0.52, "percent_on_the_guest": 2}}, "-2": {"nearest_atoms_Å": {"S": [2.41, 2.41, 2.43, 2.43, 2.48, 2.5]}, "guest_off_its_site_Å": 0.02, "largest_move_of_a_host_atom_Å": 0.12, "the_cell's_moment_μB": 1, "moment_on_the_guest_μB": 0.03, "highest_filled_orbital": {"eV": -0.2, "percent_on_the_guest": 2}, "lowest_empty_orbital": {"eV": 0.67, "percent_on_the_guest": 3}}, "-3": {"nearest_atoms_Å": {"S": [2.42, 2.42, 2.42, 2.42, 2.43, 2.43]}, "guest_off_its_site_Å": 0.01, "largest_move_of_a_host_atom_Å": 0.09, "the_cell's_moment_μB": 0, "highest_filled_orbital": {"eV": -0.08, "percent_on_the_guest": 3}, "lowest_empty_orbital": {"eV": 1.6, "percent_on_the_guest": 0}}}}}, "structure": {"host": {"relaxed_in": "r²SCAN+rVV10", "relaxed_by": "our DFT code", "cell": {"a": 3.175, "c": 18.585}, "sites": [["Mo", "3a", 0, 0, 0], ["S", "3a", 0, 0, 0.2497], ["S", "3a", 0, 0, 0.417]], "starting_structure": "a measured one from the Crystallography Open Database"}, "defect_in_r²SCAN+rVV10": {"supercell_vectors_Å": [[6.351, -3.667, -6.195], [0.0, 7.333, -6.195], [6.351, 3.667, 6.195]], "the_16_nearest_atoms_from_the_guest_by_charge_Å": {"0": [["S", 0.0, 1.9, 1.53], ["S", -1.63, -0.95, -1.55], ["S", 1.64, -0.95, -1.55], ["S", -1.64, -0.96, 1.54], ["S", 1.65, -0.96, 1.54], ["S", 0.0, 1.9, -1.56], ["Mo", -1.6, 2.82, -0.02], ["Mo", 1.61, 2.82, -0.02], ["Mo", -3.25, -0.03, -0.01], ["Mo", 3.25, -0.03, -0.01], ["Mo", -1.65, -2.81, -0.01], ["Mo", 1.65, -2.81, -0.01], ["S", -3.16, 1.83, 1.53], ["S", 3.17, 1.83, 1.53], ["S", -3.17, 1.82, -1.55], ["S", 0.0, -3.66, 1.53]], "-1": [["S", -1.61, -0.95, -1.54], ["S", -1.62, -0.95, 1.53], ["S", 1.61, -0.95, -1.54], ["S", 1.62, -0.96, 1.53], ["S", 0.0, 1.93, 1.53], ["S", 0.0, 1.93, -1.56], ["Mo", -3.24, -0.05, -0.01], ["Mo", 3.24, -0.04, -0.01], ["Mo", -1.6, -2.83, -0.01], ["Mo", 1.61, -2.83, -0.01], ["Mo", -1.59, 2.84, -0.02], ["Mo", 1.6, 2.84, -0.02], ["S", -3.15, 1.82, 1.52], ["S", 3.15, 1.82, 1.52], ["S", -3.15, 1.82, -1.55], ["S", 3.16, 1.82, -1.55]], "-2": [["S", 1.61, -0.94, -1.53], ["S", -1.61, -0.94, -1.53], ["S", 1.62, -0.94, 1.53], ["S", -1.62, -0.94, 1.53], ["S", 0.0, 1.94, 1.52], ["S", 0.0, 1.94, -1.54], ["Mo", -3.25, 0.0, -0.01], ["Mo", 3.25, 0.01, -0.01], ["Mo", 1.64, -2.81, -0.01], ["Mo", -1.64, -2.81, -0.01], ["Mo", -1.6, 2.85, -0.01], ["Mo", 1.61, 2.85, -0.01], ["S", 0.0, -3.66, 1.53], ["S", -3.16, 1.84, 1.53], ["S", 0.0, -3.66, -1.55], ["S", 3.16, 1.84, 1.53]], "-3": [["S", 1.62, -0.96, -1.52], ["S", -1.62, -0.96, -1.52], ["S", 0.0, 1.88, 1.53], ["S", 0.0, 1.88, -1.53], ["S", -1.62, -0.96, 1.53], ["S", 1.63, -0.96, 1.53], ["Mo", -1.62, 2.81, 0.0], ["Mo", 1.63, 2.81, 0.0], ["Mo", -3.25, -0.02, 0.0], ["Mo", 3.26, -0.02, 0.0], ["Mo", -1.64, -2.83, 0.0], ["Mo", 1.64, -2.83, 0.0], ["S", -3.17, 1.82, -1.54], ["S", -3.17, 1.82, 1.54], ["S", 3.18, 1.82, -1.54], ["S", 3.18, 1.82, 1.55]]}}}, "notes": {"on all the methods": ["Charges from +3 to −3 were calculated, in a supercell of 48 atoms whose images lie 9.6 Å apart. There, at one mean-value k-point, away from Γ, VASP relaxed 70 defect structures with PBEsol, and then, with r²SCAN+rVV10, the best at each charge that the defect held. A relaxation stops, often at its first step in the second functional, once it is predicted to gain under 4 meV more in the first or 8 meV in the second (16 after its first step), and that gain is counted. One that runs out of steps may have up to 50 meV left. The size correction (after Kumagai and Oba) uses a static permittivity of 5.9 to 14.9 by axis. That correction takes the crystal as uniform, and served for the search's comparisons of sites, structures and spins in PBEsol and r²SCAN+rVV10, and for relaxation energies. For the formation energies and levels it was then replaced, in each functional and supercell, by a like correction for a Gaussian charge in a stack of dielectric slabs, one for each layer, with 0.7 Å of vacuum between them and the same overall permittivities. That includes a dipole across the nearest gap between layers, whose size was matched to the far atoms' potentials. None of the tests against measurements used the slabs. Of the structures in PBEsol, 28 began from random distortions, at charges of +1, 0, −1, −2 and −3. Where PBEsol left other forms near the best there, the lowest few were relaxed in r²SCAN+rVV10 too. Last, two in PBEsol began from the best structure of a nearby charge. That stage found no clearly lower state that is counted.", "Each layer's mean position in its plane was held, since in a supercell one defect can make whole layers slide, as it couldn't in a large crystal. That near the conduction-band bottom, and at so high a charge, (−2/−3) may not lie in the gap at all, given the error of the correction for the cell's size.", "Only the nearest neighbours are listed, so longer bonds may be left out.", "Every value leaves out spin–orbit coupling, which in r²SCAN+rVV10 narrows the host's gap by 0.03 eV (3%).", "The host was relaxed with its symmetry kept. On a coarser k-mesh that both codes took, VASP's gap with the supercell's PAW files differs from our DFT code's in HSE06 by +0.014 eV (+1.0%), and in DD-RSH-CAM by +0.005 eV (+0.4%).", "DD-RSH-CAM's share of exact exchange comes from the electronic permittivity in r²SCAN, and wasn't made self-consistent. Fitted to the screening in the random-phase approximation on r²SCAN's bands, its inverse range is 1.39 Å⁻¹.", "The search can still miss a lower structure. In 91 settled defects of a random sample, twelve further random starting structures at each charge that they held lowered the least energy at some Fermi level by over 0.1 eV in 11, in r²SCAN's first supercell. The median of those falls was 0.4 eV (17% of the gap), and the largest 1.9 eV. Counting unstable charges too, 27 of 424 states fell by over 0.1 eV. This record's values include no such further random structures.", "To scale any error here, 0.1 eV is 7% of this crystal's gap in HSE06. The tests and other runs of ours that the methods' notes cite mostly used earlier builds of the programs."], "on r²SCAN+rVV10": ["Aligned by the mean electrostatic potential, HSE06's valence-band top lies 0.29 eV below r²SCAN+rVV10's, and its conduction-band bottom 0.11 eV above r²SCAN+rVV10's, whose gap is 1.03 eV with the supercell's settings. Unless it is said below, a deep level stays put while those edges move, so its depth changes by that edge's shift.", "With r²SCAN+rVV10, VASP also relaxed the states that are stable or nearly so in a larger supercell, of 96 atoms whose images lie 12.7 Å apart, and corrected them likewise. That changed their energies by +0.09 eV at 0, +0.13 eV at −1, +0.14 eV at −2 and +0.15 eV at −3. In that cell they and the perfect crystal were last relaxed with four k-points in place of one, which by itself changed their energies by up to 0.12 eV. One more state was run in that cell, but at a charge of +1, a carrier that was held in the first cell didn't stay localised there by our test, which can be too strict, so its energy is less sure. The results include those changes, while the structures and the relaxation that follows a capture are the first cell's. Any other charge takes the change of the nearest one that was repeated. Counting from the valence-band top, the first cell alone gave (0/−1) at 0.35 eV; (−1/−2) at 0.76 eV; (−2/−3) at 1.13 eV. A still larger cell might move the formation energy by up to as much again, either way.", "No positive state was found to be stable in the gap (though the crossing (+1/0) lies only 0.23 eV inside the valence band).", "At a charge of −1, with two unpaired electrons and 80% of the atoms' spin on four Mo, it has 6 S at 2.42 to 2.48 Å, where Mo had 6 S at 2.40 Å. At a charge of 0, with three unpaired electrons and 83% of the atoms' spin on six Mo, it has 6 S at 2.45 Å, where Mo had 6 S at 2.40 Å. At a charge of −2, with one unpaired electron and 69% of the atoms' spin on two Mo, it has 6 S at 2.42 to 2.48 Å, where Mo had 6 S at 2.40 Å. At a charge of −3, it has 6 S at 2.43 Å, where Mo had 6 S at 2.40 Å.", "At a charge of 0 the defect can capture an electron from the conduction-band bottom, which frees 1.04 eV. The atoms then move, by 1.0 amu^½ Å in mass-weighted distance, and give 0.06 eV to phonons, so the emission peaks at 0.98 eV. They relax too little within the cell for the phonons' energy to be told from noise, but by a classical estimate the band is 0.13 eV wide at half its height at 300 K. As it came, that energy is 29 meV, for a Huang–Rhys factor of 2.1, which is only for information. The two states' parabolas cross 3.8 eV up, which is the classical barrier to capture without light. Any error in HSE06's gap passes into these energies. With so little relaxation the barrier can't be told from noise either. In our tests of an earlier version of this method in GaN, emission peaks were 0.15 to 0.9 eV too low, or 4 to 26% of its gap.", "These numbers aren't settled, and are only for information. With the Fermi level at the valence-band top, the formation energy came out at 6.06 eV at a charge of +3.", "The size correction reaches 1.7 eV in the first supercell, so the energy at a charge of −3 is less sure.", "The chemical potentials rest on energies at 0 K in r²SCAN+rVV10, by our DFT code, of the elements, the host and any competing phases, each relaxed within its symmetry and searched for lower magnetic states in small cells. Those phases were picked from lists of known and predicted crystals by earlier calculations and learned potentials' estimates, so one may have been missed. Unmeasured cells that seem to be only the host with a little of the guest weren't counted."], "on HSE06": ["Our DFT code then relaxed the perfect cell and seven of the defect's structures in HSE06, on the same lattice but without dispersion forces. The perfect cell's atoms moved by up to 0.02 Å, which gained 0.12 eV, and the defect's structures were given the same moves beforehand. The valence-band top and the gap of 1.30 eV are HSE06's by our DFT code for the crystal's own cell, whose atoms were relaxed likewise, but on a k-mesh and with its symmetry kept. That narrowed the gap by 0.13 eV.", "At each structure's end our DFT code searched for a lower electronic state, with the net spin free. The atoms were held in that search, so it can miss a state that is lower only once they have moved. For the states that count it found none more than 0.03 eV lower.", "With r²SCAN+rVV10, VASP also relaxed the states that are stable or nearly so in a larger supercell, of 96 atoms whose images lie 12.7 Å apart, and corrected them likewise. That changed their energies by +0.09 eV at 0, +0.13 eV at −1, +0.14 eV at −2 and +0.15 eV at −3. In that cell they and the perfect crystal were last relaxed with four k-points in place of one, which by itself changed their energies by up to 0.12 eV. One more state was run in that cell, but at a charge of +1, a carrier that was held in the first cell didn't stay localised there by our test, which can be too strict, so its energy is less sure. HSE06 wasn't run in that cell, and its energies at those charges are given the same changes. Any other charge takes the change of the nearest one that was repeated.", "As the Fermi level rises through the gap, the defect's charge goes from 0 to −1, then −2, then −3. (0/−1) lies 0.24 eV above the valence-band top and 1.06 eV below the conduction-band bottom. (−1/−2) lies 0.60 eV above the valence-band top and 0.70 eV below the conduction-band bottom. (−2/−3) lies 1.00 eV above the valence-band top and 0.30 eV below the conduction-band bottom. No positive state was found to be stable in the gap (though the crossing (+1/0) lies only 0.42 eV inside the valence band).", "Counting from the valence-band top, the study from r²SCAN+rVV10's energies, in HSE06's gap of 1.43 eV on r²SCAN's structure, has (0/−1) at 0.39 eV; (−1/−2) at 0.77 eV; (−2/−3) at 1.14 eV.", "At a charge of −1, with two unpaired electrons and 75% of the atoms' spin on four Mo, it has 6 S at 2.42 to 2.48 Å, where Mo had 6 S at 2.39 Å. At a charge of 0, with three unpaired electrons and 76% of the atoms' spin on six Mo, it has 6 S at 2.44 Å, where Mo had 6 S at 2.39 Å. At a charge of −2, with one unpaired electron and 59% of the atoms' spin on two Mo, it has 6 S at 2.39 to 2.48 Å, where Mo had 6 S at 2.39 Å. At a charge of −3, it has 6 S at 2.42 Å, where Mo had 6 S at 2.39 Å.", "The defect's own relaxation in HSE06 gained 0.02 eV at +3, 0.02 eV at +2, 0.01 eV at +1, 0.00 eV at 0, 0.01 eV at −1, 0.03 eV at −2 and 0.00 eV at −3.", "At a charge of 0 the defect can capture an electron from the conduction-band bottom, which frees 1.06 eV. The atoms then move, by 1.1 amu^½ Å in mass-weighted distance, and give 0.07 eV to phonons, so the emission peaks at 0.99 eV. They relax too little within the cell for the phonons' energy to be told from noise, but by a classical estimate the band is 0.14 eV wide at half its height at 300 K. As it came, that energy is 29 meV, for a Huang–Rhys factor of 2.3, which is only for information. The two states' parabolas cross 3.6 eV up, which is the classical barrier to capture without light. Any error in HSE06's gap passes into these energies. With so little relaxation the barrier can't be told from noise either. This hybrid's light, as it's calculated here, wasn't checked against measurement."], "on DD-RSH-CAM": ["Our DFT code then relaxed the perfect cell and seven of the defect's structures in DD-RSH-CAM, on the same lattice but without dispersion forces. The perfect cell's atoms moved by up to 0.02 Å, which gained 0.13 eV, and the defect's structures were given the same moves beforehand. The valence-band top and the gap of 1.32 eV are DD-RSH-CAM's by our DFT code for the crystal's own cell, whose atoms were relaxed likewise, but on a k-mesh and with its symmetry kept. That narrowed the gap by 0.13 eV. DD-RSH-CAM's share of exact exchange falls from 100% at short range to 8% at long range, which is the inverse of the crystal's electronic permittivity, and is half way between at 0.3 Å. Where a band edge is made of d levels whose shell isn't full, DD-RSH-CAM's gap can be far too wide: by 1 to 3 eV in the monoxides from MnO to NiO (Liu et al., 2020, J. Phys.: Condens. Matter 32, 015502). In our tests it is 0.7 eV too wide in TiO₂, whose shell is empty, and in LiCoO₂, whose cobalt has no moment, it is 6.5 eV where HSE06 gives 4.2.", "At each structure's end our DFT code searched for a lower electronic state, with the net spin free. The atoms were held in that search, so it can miss a state that is lower only once they have moved. For the states that count it found none more than 0.03 eV lower.", "With r²SCAN+rVV10, VASP also relaxed the states that are stable or nearly so in a larger supercell, of 96 atoms whose images lie 12.7 Å apart, and corrected them likewise. That changed their energies by +0.09 eV at 0, +0.13 eV at −1, +0.14 eV at −2 and +0.15 eV at −3. In that cell they and the perfect crystal were last relaxed with four k-points in place of one, which by itself changed their energies by up to 0.12 eV. One more state was run in that cell, but at a charge of +1, a carrier that was held in the first cell didn't stay localised there by our test, which can be too strict, so its energy is less sure. DD-RSH-CAM wasn't run in that cell, and its energies at those charges are given the same changes. Any other charge takes the change of the nearest one that was repeated.", "As the Fermi level rises through the gap, the defect's charge goes from 0 to −1, then −2, then −3. (0/−1) lies 0.26 eV above the valence-band top and 1.06 eV below the conduction-band bottom. (−1/−2) lies 0.62 eV above the valence-band top and 0.70 eV below the conduction-band bottom. (−2/−3) lies 1.02 eV above the valence-band top and 0.30 eV below the conduction-band bottom. No positive state was found to be stable in the gap (though the crossing (+1/0) lies only 0.40 eV inside the valence band).", "Counting from the valence-band top, the study from r²SCAN+rVV10's energies, in HSE06's gap of 1.4 eV, has (0/−1) at 0.39 eV; (−1/−2) at 0.77 eV; (−2/−3) at 1.14 eV. That puts (0/−1) 1.04 eV, (−1/−2) 0.66 eV and (−2/−3) 0.29 eV below HSE06's conduction-band bottom.", "At a charge of −1, with two unpaired electrons and 76% of the atoms' spin on four Mo, it has 6 S at 2.42 to 2.49 Å, where Mo had 6 S at 2.39 Å. At a charge of 0, with three unpaired electrons and 76% of the atoms' spin on six Mo, it has 6 S at 2.45 Å, where Mo had 6 S at 2.39 Å. At a charge of −2, with one unpaired electron and 49% of the atoms' spin on two Mo, it has 6 S at 2.41 to 2.50 Å, where Mo had 6 S at 2.39 Å. At a charge of −3, it has 6 S at 2.42 Å, where Mo had 6 S at 2.39 Å.", "The defect's own relaxation in DD-RSH-CAM gained 0.02 eV at +3, 0.02 eV at +2, 0.01 eV at +1, 0.01 eV at 0, 0.01 eV at −1, 0.02 eV at −2 and 0.01 eV at −3.", "At a charge of 0 the defect can capture an electron from the conduction-band bottom, which frees 1.06 eV. The atoms then move, by 1.1 amu^½ Å in mass-weighted distance, and give 0.06 eV to phonons, so the emission peaks at 0.99 eV. They relax too little within the cell for the phonons' energy to be told from noise, but by a classical estimate the band is 0.14 eV wide at half its height at 300 K. As it came, that energy is 29 meV, for a Huang–Rhys factor of 2.2, which is only for information. The two states' parabolas cross 3.8 eV up, which is the classical barrier to capture without light. Any error in DD-RSH-CAM's gap passes into these energies. With so little relaxation the barrier can't be told from noise either. This hybrid's light, as it's calculated here, wasn't checked against measurement."]}, "run_times": ["HSE06 single point, with a search for lower states, in our DFT code, 2 runs (48 atoms): 139 to 474 s each on 8 vCPUs (AMD EPYC).", "HSE06 relaxation, with a search for lower states, in our DFT code, 8 runs (48 atoms): 68 to 1,769 s each on 8 vCPUs (AMD EPYC, Intel Xeon).", "HSE06 band edges of the host in our DFT code (3 atoms): 7 s on 16 vCPUs (AMD EPYC).", "HSE06 relaxation of the host's own cell in our DFT code (3 atoms): 12 s on 8 vCPUs (AMD EPYC).", "HSE06 band edges of the host in our DFT code (3 atoms): 26 s on 8 vCPUs (Intel Xeon).", "DD-RSH-CAM single point, with a search for lower states, in our DFT code, 2 runs (48 atoms): 165 to 502 s each on 8 vCPUs (AMD EPYC, Intel Xeon).", "DD-RSH-CAM relaxation, with a search for lower states, in our DFT code, 8 runs (48 atoms): 103 to 1,411 s each on 8 vCPUs (AMD EPYC, Intel Xeon).", "DD-RSH-CAM band edges of the host in our DFT code (3 atoms): 7 s on 16 vCPUs (AMD EPYC).", "DD-RSH-CAM relaxation of the host's own cell in our DFT code (3 atoms): 15 s on 8 vCPUs (Intel Xeon).", "DD-RSH-CAM band edges of the host in our DFT code (3 atoms): 17 s on 8 vCPUs (Intel Xeon).", "HSE06 single point of a reference in our DFT code, 2 runs (1 to 4 atoms): 11 to 23 s each on 8 vCPUs (AMD EPYC).", "r²SCAN+rVV10 single point, with a search for lower states, in our DFT code, 5 runs (48 atoms): 60 to 398 s each on 8 vCPUs (AMD EPYC, Intel Xeon).", "r²SCAN+rVV10 single point of a reference in our DFT code, 2 runs (1 to 4 atoms): 4 s each on 8 vCPUs (AMD EPYC).", "G₀W₀ of the host in our DFT code (3 atoms): 116 s on 16 vCPUs (Intel Xeon).", "G₀W₀ of a doped supercell in our DFT code (48 atoms): 47 s on 16 vCPUs (Intel Xeon)."]}